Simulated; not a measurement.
{"formula": "Sn2TeSe3", "space_group": "Pm", "property": "second-order optical susceptibility", "method": {"name": "r²SCAN perturbation theory to third order, for the electrons at low frequency with the ions held, on the structure from r²SCAN+rVV10", "program": "The DFT code, with our own scripts for the figures over directions", "known_error": "The error of these figures isn't known, since our tests against measurement counted no such run."}, "notes": ["The response has local fields but no excitons, and keeps r²SCAN's own gap, which is about 0.2 eV on its k-mesh, though a mesh can miss the band edges.", "Where a cation has a lone pair, as Pb, Bi and Sn can, r²SCAN can greatly overstate the polar distortion, as it did in PbTiO₃ and Sn₂P₂S₆.", "The values leave out spin–orbit coupling."], "caution": "Some of these results are doubtful; see the notes after them.", "values": {"powder_d_pm_per_V": null, "largest_d_with_pump_and_harmonic_polarised_alike_pm_per_V": null}, "structure": {"cell": {"a": 6.366, "b": 3.909, "c": 6.744, "beta": 90.17}, "sites": [["Sn", "1a", 0, 0, 0], ["Sn", "1b", 0.0086, 0.5, 0.5063], ["Te", "1a", 0.7233, 0, 0.3393], ["Se", "1a", 0.2522, 0, 0.6741], ["Se", "1b", 0.2475, 0.5, 0.1677], ["Se", "1b", 0.7596, 0.5, 0.832]], "relaxed_in": "r²SCAN+rVV10", "starting_structure": "a calculated one from the Open Quantum Materials Database"}, "ground_state": {"method": "r²SCAN+rVV10", "program": "dft", "energy_above_hull_meV_per_atom": 31, "magnetic_order": "none"}, "notes_on_the_results": {"notes": ["This run failed a check, so its figures are only in these notes, as calculated, and aren't given as values. In r²SCAN+rVV10 the gap is only 0.10 eV, under our limit of 0.3 eV, below which a response of third order may be far off. In r²SCAN+rVV10 the least direct gap is only 0.29 eV, under our limit of 0.7 eV, below which a response of third order depends strongly on the gap, and may not be converged.", "d = χ⁽²⁾/2 in pm/V, with x, y and z along a, b and c: d₁₂ = +624, d₃₂ = +504, d₁₁ = +158, d₁₃ = +62.0, d₃₃ = +27.5, d₃₁ = +4.88, and symmetry gives the rest.", "Kurtz and Perry's root mean square over orientations, as for a powder, is 544 pm/V. With the pump and its harmonic polarised alike, d reaches 955 pm/V, at θ = 68° from z and φ = 60° from x.", "The electrons' refractive index at low frequency is 3.139 for light polarised along a; 3.476 along c; 3.687 along b (x lies along a, and z is normal to a and b). Miller's ratio, the powder's d over the cube of the mean susceptibility of 10.8, is 0.427 pm/V. The run bounds its own numerical error at 5.25 pm/V in an entry of d.", "The remaining notes are on the crystal's structure and ground state.", "In r²SCAN+rVV10, a gap as narrow as this crystal's is often half the real one, or less."]}, "run_times": {"this_property": ["r²SCAN DFPT Raman tensors and χ⁽²⁾ with their ground state (6 atoms, 96 k-points, 1,008-point k-mesh for the density and further k-points of its own for the field's response): 15 min on 16 vCPUs (Intel Xeon)."]}}